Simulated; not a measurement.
{"formula": "Y2Ag3", "space_group": "Fdd2", "property": "relaxed structure and formation energy", "method": {"name": "r²SCAN", "program": "dft", "known_error": "On alloys and other crystals with few anions or none in our tests, it missed measured formation enthalpies by 0.05 eV per atom and volumes by 1.5% on average. Its competing phases and elements may have used any of our builds. Put on one zero, their energies agreed within 0.13 meV per atom in nine of ten, but about one magnetic run in fifty ended in another state."}, "notes": ["A learned potential took the relaxation's first steps, and DFT finished it. No distortion of lower symmetry was looked for, except any that an order of spins or orbitals brings, so the crystal may be unstable against one.", "The hull is built from a list of measured and predicted phases of these elements, in the same method. Most of those were relaxed by a learned potential and then loosely by DFT, which in a few left the potential's cell as it was.", "In our tests the cohesive energies of 22 transition metals missed by 0.4 eV per atom on average, and a compound carries its elements' errors in proportion.", "The states at the Fermi level are averaged over about 0.1 eV.", "A label such as Ag1 counts that element's sites, in the structure's order.", "The formation energy is relative to hcp Y (ferromagnetic in r²SCAN, unlike the real metal; the moments lower that metal by about 40 meV per Y atom) and fcc Ag."], "structure": {"cell": {"a": 10.081, "b": 15.473, "c": 5.881}, "sites": [["Y", "16b", 0.0771, 0.1979, 0], ["Ag", "8a", 0, 0, 0.1601], ["Ag", "16b", 0.0679, 0.1203, 0.5071]], "relaxed_in": "r²SCAN", "before_relaxation": {"source": "a calculated one from the Alexandria database", "space_group": "Fdd2", "cell": {"a": 10.306, "b": 15.253, "c": 5.962}, "sites": [["Y", "16b", 0.0765, 0.1972, 0], ["Ag", "8a", 0, 0, 0.1516], ["Ag", "16b", 0.0674, 0.1196, 0.5088]]}}, "values": {"formation_energy_eV_per_atom": -0.229, "energy_above_hull_meV_per_atom": 89, "cohesive_energy_eV_per_atom": 3.6, "band_gap_eV": 0.0, "states_at_fermi_level_per_eV_per_atom": 0.9, "unenhanced_sommerfeld_coefficient_mJ_per_K2_per_mol_of_atoms": 2.12, "density_g_per_cm3": 7.26, "volume_Å3_per_atom": 22.93, "magnetic_order": "none", "dimensions_of_bonding": 3, "is_polar": true, "nearest_neighbours_Å": {"Ag–Ag": 2.78, "Y–Ag": 3.01}, "neighbours": {"Y": "9 Ag at 3.01 to 3.44 Å and 4 Y (2 at 3.69 and 2 at 3.70 Å)", "Ag1": "4 Ag (2 at 2.78 and 2 at 2.85 Å) and 6 Y (2 at 3.08, 2 at 3.30 and 2 at 3.44 Å)", "Ag2": "4 Ag (1 at 2.78, 1 at 2.85 and 2 at 2.92 Å) and 6 Y at 3.01 to 3.22 Å"}, "lowest_mixture_of_other_formulas": [{"formula": "YAg2", "space_group": "I4/mmm", "share_of_atoms": 0.6, "formation_energy_eV_per_atom": -0.315, "structure_is_from": "the Materials Project"}, {"formula": "YAg", "space_group": "Pm-3m", "share_of_atoms": 0.4, "formation_energy_eV_per_atom": -0.323, "structure_is_from": "the Materials Project"}], "energy_above_that_mixture_meV_per_atom": 89}, "notes_on_the_results": {"notes": ["Another structure of this formula, one from Alexandria in space group I4/mmm, lies 71 meV per atom below the crystal. That structure has a formation energy of −0.301 eV per atom and 22.3 Å³ per atom, and is listed with 5 atoms in its primitive cell. On its own mesh of k-points, that structure's gap is zero in r²SCAN.", "No lower state came from starting with parallel or opposed spins."]}, "run_times": {"relaxation_and_ground_state": ["The learned potential PET-MAD, first guess at the structure, which DFT may not use (10 atoms): 10 s on 4 vCPUs (AMD EPYC).", "r²SCAN single point, 7 runs (10 atoms): from 23 s (135 k-points, light settings) to 69 s (448 k-points) on 4 vCPUs (Intel Xeon), summing to 5.0 min.", "r²SCAN single point, 10 runs (spin-polarised, light settings): from 17 s (10 atoms, 135 k-points) to 74 s (20 atoms, 72 k-points) on 16 vCPUs, summing to 5.8 min.", "r²SCAN relaxation (10 atoms, 192 k-points, 6 steps): 37 s on 16 vCPUs (Intel Xeon).", "r²SCAN single point with band energies (10 atoms, 192 k-points, bands at 198 k-points): 22 s on 16 vCPUs (Intel Xeon).", "Together these used 2.2 vCPU-hours."]}}